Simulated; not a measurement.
{"material": "amorphous In₄₇Sn₃₀Zr₂₃ oxide", "nominal_atomic_percent": {"In": 17.0, "O": 63.83, "Sn": 10.85, "Zr": 8.32}, "how_its_cells_were_made": "The learned potential PET-MAD-S 1.6 cooled 6 melts of about 100 atoms (starting temperature 3500 to 4300 K) at 77 to 260 K/ps, with its pressure corrected to DFT's, to 45% of their starting temperature, and then to 300 K in a few ps. VASP, in r²SCAN+rVV10 without spin, then relaxed each glass's atoms and volume at 0 K. Springs kept the hot anions from pairing. So fast a quench leaves more disorder than a real glass has, and the composition may really crystallise or unmix.", "cell": "Number 3 of 6. One cell's values scatter about the glass's.", "atoms_in_the_cell": {"In": 16, "O": 62, "Sn": 10, "Zr": 9}, "structure": {"method": "A learned potential's quench, last relaxed in r²SCAN+rVV10 by our DFT code.", "cubic_cell_side_angstrom": 10.767, "positions_angstrom": {"In": [[7.48, 3.09, 1.42], [2.35, 6.88, 8.41], [10.3, 6.88, 6.09], [7.76, 7.61, 1.18], [6.9, 10.27, 2.4], [7.39, 7.3, 4.31], [1.18, 1.18, 10.03], [8.97, 1.74, 4.06], [6.18, 0.78, 6.09], [1.65, 0.53, 6.11], [1.85, 8.9, 0.31], [3.58, 10.36, 8.6], [9.15, 5.01, 9.88], [4.89, 8.04, 0.25], [5.06, 4.84, 0.02], [2.83, 3.4, 8.53]], "O": [[5.06, 0.39, 1.89], [1.69, 2.25, 4.97], [5.13, 10.22, 4.7], [3.01, 2.12, 2.38], [7.71, 0.72, 7.8], [3.28, 7.85, 1.55], [10.58, 5.08, 4.85], [3.31, 4.25, 6.73], [7.64, 8.9, 7.33], [3.4, 8.54, 9.58], [9.16, 4.24, 1.14], [10.48, 0.07, 3.89], [9.06, 8.54, 4.96], [2.44, 2.83, 10.62], [8.87, 2.8, 5.86], [0.97, 7.32, 9.84], [8.12, 1.21, 2.18], [10.4, 0.61, 6.67], [5.57, 4.89, 4.42], [7.02, 4.17, 10.26], [7.58, 1.46, 10.47], [3.16, 5.34, 9.7], [4.92, 2.25, 4.36], [6.52, 8.33, 2.82], [2.87, 0.14, 0.05], [1.23, 5.99, 6.89], [8.65, 9.65, 9.72], [2.84, 4.95, 4.27], [7.84, 0.19, 4.98], [3.65, 7.4, 4.54], [6.19, 7.85, 9.08], [3.93, 7.17, 7.17], [6.04, 5.23, 7.14], [0.9, 5.54, 2.09], [6.19, 2.68, 6.84], [0.41, 4.46, 9.86], [0.73, 7.65, 4.39], [5.38, 3.18, 1.56], [0.26, 9.9, 10.15], [8.95, 9.48, 1.8], [0.23, 1.03, 1.21], [5.96, 7.53, 5.79], [8.99, 6.55, 8.21], [5.27, 0.58, 9.59], [10.03, 1.58, 9.47], [7.94, 3.77, 3.63], [10.41, 8.69, 7.33], [9.23, 6.98, 10.73], [2.32, 10.65, 3.98], [0.76, 3.21, 7.39], [2.4, 1.27, 8.16], [6.01, 6.43, 0.87], [2.67, 9.63, 6.74], [5.25, 10.04, 7.33], [4.79, 3.05, 9.58], [8.93, 6.78, 2.9], [6.51, 9.37, 0.39], [8.44, 3.64, 8.29], [0.97, 8.49, 2.11], [3.48, 4.97, 1.62], [8.16, 5.97, 5.78], [10.57, 2.91, 3.22]], "Sn": [[4.38, 5.74, 5.84], [9.76, 2.3, 7.62], [9.01, 9.98, 6.43], [4.04, 0.68, 3.56], [7.07, 6.93, 7.51], [4.31, 8.78, 5.91], [4.21, 3.81, 3.19], [1.78, 4.78, 0.42], [10.23, 8.86, 3.3], [10.0, 8.18, 9.27]], "Zr": [[4.25, 1.61, 0.37], [1.39, 4.19, 5.72], [6.75, 2.55, 8.91], [2.23, 7.01, 3.1], [9.26, 0.33, 0.29], [9.84, 4.89, 2.92], [1.06, 1.4, 3.01], [6.75, 9.87, 9.05], [7.25, 4.09, 5.66]]}}, "density": {"method": "The volume that VASP's r²SCAN+rVV10 gave after the learned potential's quench.", "known_error": "It was 4% from the measured density (root mean square) in 45 oxide glasses and dense films.", "g_per_cm3": 6.44}, "thermal_conductivity": {"method": "Calculated by the harmonic theory of Allen and Feldman, in r²SCAN+rVV10 without spin, by our plane-wave PAW DFT code. That relaxed the cell's atoms again at its volume, to 0.003 eV/Å, and found its force constants by perturbation theory, at 500 eV and Γ. They were interpolated to 4×4×4 wavevectors, with the long-ranged forces of the Born charges. A mode's diffusivity sums its couplings to the others by the heat flux, and we gave that sum's delta function a Gaussian's standard deviation of 1.1 meV, which is four spacings of the lower half of the modes. The modes have Bose–Einstein statistics, and the structure is frozen at every temperature. Anharmonicity, the long free paths of sound waves, any electrons' heat and a film's interfaces are left out.", "known_error": "It usually reads low, and it failed its check on films. For about 55 bulk oxide glasses at room temperature, it gave a median 0.8 of the measured value, and 0.65 to 1.1 for eight in ten. About a quarter of those were measured as diffusivities, which we multiplied by our own heat capacities. For 19 oxide and nitride films the median was 0.8 too, but that range was 0.5 to 1.6, and it predicted the changes between one laboratory's films no better than assuming none. In–Zn and In–Ga–Zn oxides read 0.45 to 0.75, and no oxide of Hf or Zr could be checked. Other temperatures are nearly unchecked, and the cold values can be much lower still, as Si₃N₄'s was at 100 K.", "at_300_k_w_per_m_k": 0.857, "along_x_y_and_z_at_300_k_w_per_m_k": [0.866, 0.849, 0.856], "by_temperature_w_per_m_k": {"100 K": 0.447, "150 K": 0.608, "200 K": 0.723, "250 K": 0.802, "300 K": 0.857, "400 K": 0.923, "500 K": 0.959, "600 K": 0.981}}, "dielectric_response": {"method": "Perturbation theory in r²SCAN+rVV10 by our DFT code, on a shifted 2×2×2 mesh, with the ions' part from the harmonic modes at Γ. One soft mode can dominate that part in a cell.", "known_error": "These weren't themselves checked against measurements. In 356 oxide cells both constants were a median 2% above those of a method in VASP, whose static constant erred by about 25% against measured oxides. That one was 1.6 to 1.8 times too high for five of nine films with much La or Zr, and only 0.4 to 0.6 of the four highest measured constants, those of Nb₂O₅, SrTa₂O₆, LaLuO₃ and a bismuth borate.", "electronic_dielectric_constant": 4.44, "static_dielectric_constant": 20.7, "mean_born_charges_e": {"In": 3.35, "O": -2.27, "Sn": 4.11, "Zr": 5.12}}, "notes_on_the_results": {"remarks": ["1 of the 6 melts showed Bragg peaks at first, and ended amorphous only when cooled again, faster."]}, "run_times": ["r²SCAN+rVV10 relaxation, perturbation theory with a field and Allen–Feldman sums in our DFT code (97 atoms): 601 s on 16 vCPUs (AMD EPYC)."]}